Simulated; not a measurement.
{"formula": "Cs2MnV2O6Cl2", "space_group": "Cmm2", "property": "band gap", "method": {"name": "HSE06, without phonons or spin–orbit coupling", "program": "dft", "known_error": "In our tests on 44 magnetic insulators of 3d metals, HSE06 missed the measured gap, mostly an edge of absorption, by 0.7 eV on average, and was usually too wide."}, "notes": ["Whether the gap is direct is judged in the zone of the magnetic cell, which is twice as large as the crystal's primitive cell and folds its bands.", "Excitations within a partly filled d shell can absorb light far below this gap.", "The remaining notes are on the crystal's structure and ground state.", "r²SCAN+U can choose the wrong magnetic order, or give one to a crystal that really has none."], "values": {"band_gap_eV": 3.22, "gap_type": "indirect, but nearly direct", "least_direct_gap_eV": 3.23, "sizes_of_the_largest_moments_within_atomic_spheres_μB": {"Mn": 4.08}}, "structure": {"cell": {"a": 5.584, "b": 17.832, "c": 5.52}, "sites": [["Cs", "4e", 0, 0.3717, 0], ["Mn", "2a", 0, 0, 0.4777], ["V", "4e", 0, 0.1988, 0.4928], ["O", "4c", 0.25, 0.25, 0.3769], ["O", "4e", 0, 0.1104, 0.3913], ["O", "4e", 0, 0.2006, 0.7856], ["Cl", "2a", 0, 0, 0.9203], ["Cl", "2b", 0, 0.5, 0.4769]], "relaxed_in": "r²SCAN+U (U = 1.7 eV on Mn and 1 eV on V)", "starting_structure": "a calculated one from the Materials Project"}, "ground_state": {"method": "r²SCAN+U", "program": "dft", "energy_above_hull_meV_per_atom": 4, "band_gap_eV": 2.26, "magnetic_order": "antiferromagnetic"}, "run_times": {"this_property": ["HSE06 single point with band energies (26 atoms, 18 k-points, bands at 4 k-points, spin-polarised): 1.7 min on 16 vCPUs (AMD EPYC)."]}}